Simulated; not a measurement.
{"formula": "CsErNb6Br18", "space_group": "P-31c", "property": "effective masses", "method": {"name": "r²SCAN+rVV10 without spin–orbit coupling or phonons, as the bare bands' conductivity masses, averaged over each edge's carriers at 300 K", "program": "Our DFT code and BoltzTraP2 26.3.1"}, "notes": ["A carrier's mass is the harmonic mean over directions.", "The distance to the next band is the least at one k-point, among the states within 0.1 eV of the edge.", "Real 4f levels, which are left out, can lie within the gap, and then take the place of a band edge.", "The remaining notes are on the crystal's structure and ground state.", "Er is calculated as trivalent, with its 4f electrons held in the core, so their moment and levels are left out. Its PAW file is pslibrary's, regenerated with an added f projector that was set by agreement with VASP."], "caution": "Some of these results are doubtful; see the notes after them.", "structure": {"cell": {"a": 9.685, "c": 18.114}, "sites": [["Cs", "2c", "1/3", "2/3", 0.25], ["Er", "2d", "2/3", "1/3", 0.25], ["Nb", "12i", 0.0376, 0.1907, 0.566], ["Br", "12i", 0.0446, 0.2348, 0.338], ["Br", "12i", 0.0821, 0.4513, 0.6619], ["Br", "12i", 0.1447, 0.4236, 0.0009]], "relaxed_in": "r²SCAN+rVV10", "starting_structure": "a calculated one from the Materials Project"}, "values": {"electron_mass_mₑ": 7.5, "electron_masses_by_direction_mₑ": {"in the ab plane": 15, "along c": 3.7}, "electron_density_of_states_mass_mₑ": 9.7, "effective_density_of_conduction_states_at_300_K_per_cm3": 7.5e+20, "conduction_bottom_at": "Γ", "distance_to_the_next_conduction_band_eV": 0.0, "hole_mass_mₑ": 2.1, "hole_masses_by_direction_mₑ": {"in the ab plane": 24, "along c": 0.73}, "hole_density_of_states_mass_mₑ": 3.8, "effective_density_of_valence_states_at_300_K_per_cm3": 1.9e+20, "valence_top_at": "Γ", "distance_to_the_next_valence_band_eV": 0.06}, "ground_state": {"method": "r²SCAN+rVV10", "program": "our DFT code", "energy_above_hull_meV_per_atom": 0, "magnetic_order_without_4f_moments": "none"}, "notes_on_the_results": {"notes": ["A check of the slopes at some points suggests that the interpolation makes the electrons about 10% too heavy.", "The remaining notes are on the crystal's structure and ground state.", "At its size, the gap in r²SCAN+rVV10 is typically 20 to 40% too narrow, by our tests, and can be under half the real one."], "on_the_method": {"known_error": "We have no test on bands as narrow as its electrons', whose masses depend strongly on the functional, and whose real carriers often hop as small polarons."}}, "run_times": {"this_property": ["Our DFT code, r²SCAN+rVV10 single point with band energies, 7 runs (52 atoms, 12 k-points): from 13 s (bands at 1 k-point) to 6.5 min (bands at 320 k-points) on 16 vCPUs (AMD EPYC), summing to 17 min.", "BoltzTraP2, band interpolation and Boltzmann transport (52 atoms, 18 bands, 246 irreducible k-points): 4 s on 4 vCPUs (AMD EPYC).", "Together these used 4.6 vCPU-hours."]}}